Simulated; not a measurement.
{"subject": "Diffusion of In along the coincidence interface of Cu(111) with two sheets of graphene", "series": ["Solutes and the host's own atoms diffusing along the coincidence interface of Cu(111) with two sheets of graphene, in which the moving element changes", "Diffusion of In along interfaces of Cu (fcc), in which the liner or cap changes"], "method": "Plane-wave PAW r²SCAN+rVV10, at a cutoff of 450 eV, with no spin–orbit coupling, zero-point energy, tunnelling or entropy. The periodic cell has 136 sites and one defect, 8.7 Å from its images. Its size is fixed, as are the atoms at its second interface, 15.5 Å away through the Cu and 6.6 Å on the other side. The sheets were kept from sliding as a whole. The perfect crystal's cell has 108 sites, and meshes that are about as dense. A learned potential proposed the defect's forms and the hops between them, some of several atoms at once, from 4.5 Å into the Cu, where heights are negative, to 1.0 Å beyond the interface. The guest wasn't tried on the sites of the C or inside that, where it may lie lower. An optimiser of ours then relaxed on r²SCAN+rVV10's forces the forms that might be lowest, and the forms and saddles of the lowest routes, aiming at 0.03 eV/Å, on 6 k-points and with a Gaussian smearing of 0.25 eV. Those runs had no spin. Hops in which atoms pass from site to site in a ring round the cell were left out. Each relaxed hop was traced from end to end, in steps that move no atom by more than about 1 Å, so a short one may have no points but its ends and its top. No frequencies were calculated. Each energy is a single point on 36 k-points, with a search for lower electronic states, extrapolated from a smearing of 0.15 eV. There the program solves a few k-points and interpolates to the rest, and the search's trials take a coarser mesh. The other methods are such single points on r²SCAN+rVV10's deciding structures, on 36 k-points, scaled to their own volume of Cu: rev-vdW-DF2 (390 eV, lengths × 1.0138) and RPBE+D4 (390 eV, lengths × 0.998). Lengths, charges and moments are r²SCAN+rVV10's. A route is a chain of hops that carries In on without end, at least partly along the named direction, and its migration barrier is its highest point over that defect's lowest form. A guest and its vacancy or extra atom travel together, within about half the cell's width, so routes on which they part are left out. Each activation energy counts from the lowest state in its own cell, so where the interface binds the mover it can have a higher one than the crystal and still carry more. An activation energy adds the cost of forming that defect from the lowest state of In in the same cell, with the host's atoms taken from or given to the perfect crystal.", "known_errors": "In random cases without a gap, a second search, twice as hard and on another potential, changed the easiest direction's value by 0.03 eV on average (2% of the mean value), and by over 0.1 eV in 4 of 32, and the other direction's by 0.02 eV on average (1% of the mean value), and by over 0.1 eV in 3 of 32. In tests, mostly of metals' grain boundaries, a new search in a cell of about twice the area changed the easiest direction's value by 0.15 eV on average (8% of the mean value), and by over 0.1 eV in 7 of 12, and the other direction's by 0.13 eV on average (6% of the mean value), and by over 0.1 eV in 3 of 11. One ordered boundary or interface at 0 K isn't a real one, which is more disordered and has many routes.", "lab_check": "This sort missed its lab check, of activation energies along wires' interfaces. Differences between liners or caps were off by 0.39 eV, or 128% of their measured size. Real liners and caps are often amorphous, and ours are crystals.", "clean_interface": {"method": "r²SCAN+rVV10", "surface_cells_of_wire_and_partner": [12, 13], "angle_between_their_shortest_lattice_vectors_deg": 16.1, "wire_strain_percent": 0, "partner_principal_strains_percent": [-1.5, -1.5], "wire_thickness_A": 15.5, "partner_thickness_A": 6.6, "wire_atoms_in_a_full_layer": 12, "wire_atoms_added_at_the_interface": 0, "wires_outer_layers": [{"atoms": 12, "spacing_from_the_partners_first_layer_A": 3.26}], "pairs_across_the_interface": {"Cu-C": {"shortest_A": 3.28}}, "work_of_separation_J_m2": 0.49, "work_of_parting_one_layer_within_the_wire_J_m2": 3.25, "found_by": "learned potentials' searches over translations and the number of the wire's atoms, with the lowest forms relaxed in r²SCAN+rVV10. The orientation and termination were chosen, and the interface was kept sharp."}, "doubts": ["Some of these results are doubtful; see the notes after them."], "in_the_perfect_crystal": [{"defect": "In on a site", "searched": {"PET-MAD": {"starts": 5, "forms": 1}, "r²SCAN+rVV10": {"forms": 1}}, "forms": [{"form": "A", "In": {"neighbours_A": {"Cu": [2.6, 2.6, 2.6, 2.6, 2.6, 2.6, 2.6, 2.6, 2.6, 2.6, 2.6, 2.6]}, "next_atom_beyond_those_A": 3.57, "Voronoi_volume_A3": 12.5, "from_the_nearest_Cu_site_A": 0.0, "Bader_charge_e": 0.42}, "over_the_lowest_form_eV": {"r²SCAN+rVV10": 0.0}}], "lowest_form_over_the_lowest_state_of_In_here_eV": {"r²SCAN+rVV10": 0.0, "rev-vdW-DF2": 0.0, "RPBE+D4": 0.0}}, {"defect": "In in place of Cu, with one Cu vacancy", "searched": {"PET-MAD": {"starts": 20, "forms": 6, "paths": 9}, "r²SCAN+rVV10": {"forms": 2, "paths": 2, "further_tops_looked_at": 1}}, "forms": [{"form": "A", "In": {"neighbours_A": {"Cu": [2.54, 2.54, 2.55, 2.55, 2.6, 2.6, 2.68, 2.68, 2.68, 2.68, 2.75]}, "next_atom_beyond_those_A": 3.36, "Voronoi_volume_A3": 13.9, "from_the_nearest_Cu_site_A": 0.22, "Bader_charge_e": 0.44}, "emptiest_Cu_site_before_it_was_emptied": {"neighbours_A": {"Cu": [2.52, 2.52, 2.52, 2.52, 2.52, 2.52, 2.52, 2.52, 2.52, 2.52, 2.52, 2.52]}, "next_atom_beyond_those_A": 3.56, "Voronoi_volume_A3": 11.3}, "nearest_atom_to_that_site_now_A": 2.29, "In_to_that_A": 2.29, "over_the_lowest_form_eV": {"r²SCAN+rVV10": 0.0}}, {"form": "B", "In": {"neighbours_A": {"Cu": [2.59, 2.6, 2.6, 2.6, 2.6, 2.6, 2.6, 2.61, 2.61, 2.61, 2.61, 2.61]}, "next_atom_beyond_those_A": 3.55, "Voronoi_volume_A3": 12.5, "from_the_nearest_Cu_site_A": 0.02, "Bader_charge_e": 0.43}, "emptiest_Cu_site_before_it_was_emptied": {"neighbours_A": {"Cu": [2.52, 2.52, 2.52, 2.52, 2.52, 2.52, 2.52, 2.52, 2.52, 2.52, 2.52, 2.52]}, "next_atom_beyond_those_A": 3.56, "Voronoi_volume_A3": 11.3}, "nearest_atom_to_that_site_now_A": 2.42, "In_to_that_A": 4.34, "over_the_lowest_form_eV": {"r²SCAN+rVV10": 0.3}}], "lowest_form_over_the_lowest_state_of_In_here_eV": {"r²SCAN+rVV10": 0.95, "rev-vdW-DF2": 0.84, "RPBE+D4": 1.37}, "main_hops": [{"hop": 1, "between_forms": ["A", "A"], "atoms_that_move_A": [["In", 2.07]], "In_at_the_top": {"neighbours_A": {"Cu": [2.44, 2.45, 2.45, 2.45, 2.77, 2.77, 2.77, 2.77]}, "next_atom_beyond_those_A": 3.3, "Voronoi_volume_A3": 15.3, "Bader_charge_e": 0.51}, "top_over_its_two_ends_eV": {"r²SCAN+rVV10": [0.44, 0.44]}, "top_over_the_lowest_form_eV": {"r²SCAN+rVV10": 0.44}}, {"hop": 2, "between_forms": ["A", "B"], "atoms_that_move_A": [["Cu", 2.41]], "Cu_at_the_top": {"neighbours_A": {"Cu": [2.33, 2.33, 2.33, 2.34]}, "next_atom_beyond_those_A": 2.72, "Voronoi_volume_A3": 14.3, "Bader_charge_e": 0.07}, "top_over_its_two_ends_eV": {"r²SCAN+rVV10": [0.86, 0.56]}, "top_over_the_lowest_form_eV": {"r²SCAN+rVV10": 0.86}}], "lowest_route_in_any_direction": {"hops_in_a_repeat": 7, "repeat_A": 2.52, "highest_hop": 2, "migration_barrier_eV": {"r²SCAN+rVV10": 0.86, "rev-vdW-DF2": 0.75, "RPBE+D4": 0.86}}}, {"defect": "In as an interstitial, or on a site beside an interstitial Cu atom", "not_calculated": "The learned potential put this defect's forms, and any routes that it found, over 1 eV above another's."}], "at_the_interface": [{"defect": "In on a site", "searched": {"PET-MAD": {"starts": 24, "forms": 8}, "r²SCAN+rVV10": {"forms": 4}}, "forms": [{"form": "A", "In": {"height_A": -1.24, "neighbours_A": {"Cu": [2.61, 2.61, 2.61, 2.61, 2.61, 2.61, 2.86, 2.86, 2.86], "C": [3.03, 3.18]}, "next_atom_beyond_those_A": 3.34, "Voronoi_volume_A3": 16.3, "from_the_nearest_Cu_site_A": 0.38, "Bader_charge_e": 0.4}, "over_the_lowest_form_eV": {"r²SCAN+rVV10": 0.0}}], "lowest_form_over_the_lowest_state_of_In_here_eV": {"r²SCAN+rVV10": 0.0, "rev-vdW-DF2": 0.0, "RPBE+D4": 0.0}}, {"defect": "In in place of Cu, with one Cu vacancy", "searched": {"PET-MAD": {"starts": 216, "forms": 184, "paths": 417}, "r²SCAN+rVV10": {"forms": 29, "paths": 14, "further_tops_looked_at": 46}}, "forms": [{"form": "A", "In": {"height_A": -1.33, "neighbours_A": {"Cu": [2.57, 2.57, 2.65, 2.65, 2.7, 2.72, 2.78, 2.85], "C": [3.09]}, "next_atom_beyond_those_A": 3.29, "Voronoi_volume_A3": 18.2, "from_the_nearest_Cu_site_A": 0.33, "Bader_charge_e": 0.39}, "emptiest_Cu_site_before_it_was_emptied": {"height_A": -1.63, "neighbours_A": {"Cu": [2.5, 2.5, 2.5, 2.52, 2.52, 2.52, 2.52, 2.52, 2.52]}, "next_atom_beyond_those_A": 3.43, "Voronoi_volume_A3": 14.2}, "nearest_atom_to_that_site_now_A": 2.4, "In_to_that_A": 2.4, "over_the_lowest_form_eV": {"r²SCAN+rVV10": 0.0}}, {"form": "B", "In": {"height_A": -1.33, "neighbours_A": {"Cu": [2.57, 2.58, 2.65, 2.65, 2.7, 2.72, 2.78, 2.85], "C": [3.11, 3.18]}, "next_atom_beyond_those_A": 3.43, "Voronoi_volume_A3": 18.2, "from_the_nearest_Cu_site_A": 0.33, "Bader_charge_e": 0.39}, "emptiest_Cu_site_before_it_was_emptied": {"height_A": -1.63, "neighbours_A": {"Cu": [2.5, 2.5, 2.5, 2.51, 2.52, 2.52, 2.52, 2.52, 2.52]}, "next_atom_beyond_those_A": 3.35, "Voronoi_volume_A3": 14.2}, "nearest_atom_to_that_site_now_A": 2.4, "In_to_that_A": 2.4, "over_the_lowest_form_eV": {"r²SCAN+rVV10": 0.01}}, {"form": "C", "In": {"height_A": -1.33, "neighbours_A": {"Cu": [2.57, 2.58, 2.65, 2.65, 2.7, 2.72, 2.78, 2.85]}, "next_atom_beyond_those_A": 3.14, "Voronoi_volume_A3": 18.2, "from_the_nearest_Cu_site_A": 0.33, "Bader_charge_e": 0.39}, "emptiest_Cu_site_before_it_was_emptied": {"height_A": -1.63, "neighbours_A": {"Cu": [2.5, 2.5, 2.5, 2.52, 2.52, 2.52, 2.52, 2.52, 2.52]}, "next_atom_beyond_those_A": 3.28, "Voronoi_volume_A3": 14.2}, "nearest_atom_to_that_site_now_A": 2.4, "In_to_that_A": 2.4, "over_the_lowest_form_eV": {"r²SCAN+rVV10": 0.01}}, {"form": "D", "In": {"height_A": -1.33, "neighbours_A": {"Cu": [2.57, 2.58, 2.65, 2.65, 2.7, 2.72, 2.78, 2.85], "C": [3.08]}, "next_atom_beyond_those_A": 3.29, "Voronoi_volume_A3": 18.3, "from_the_nearest_Cu_site_A": 0.33, "Bader_charge_e": 0.39}, "emptiest_Cu_site_before_it_was_emptied": {"height_A": -1.63, "neighbours_A": {"Cu": [2.5, 2.5, 2.5, 2.51, 2.52, 2.52, 2.52, 2.52, 2.52]}, "next_atom_beyond_those_A": 3.28, "Voronoi_volume_A3": 14.2}, "nearest_atom_to_that_site_now_A": 2.4, "In_to_that_A": 2.4, "over_the_lowest_form_eV": {"r²SCAN+rVV10": 0.01}}, {"form": "E", "In": {"height_A": -1.35, "neighbours_A": {"Cu": [2.57, 2.57, 2.6, 2.6, 2.62, 2.62, 2.78, 2.78]}, "next_atom_beyond_those_A": 3.11, "Voronoi_volume_A3": 16.7, "from_the_nearest_Cu_site_A": 0.28, "Bader_charge_e": 0.38}, "emptiest_Cu_site_before_it_was_emptied": {"height_A": -3.66, "neighbours_A": {"Cu": [2.5, 2.5, 2.5, 2.51, 2.51, 2.51, 2.52, 2.52, 2.52, 2.52, 2.52, 2.52]}, "next_atom_beyond_those_A": 3.55, "Voronoi_volume_A3": 11.2}, "nearest_atom_to_that_site_now_A": 2.48, "In_to_that_A": 2.7, "over_the_lowest_form_eV": {"r²SCAN+rVV10": 0.22}}], "lowest_form_over_the_lowest_state_of_In_here_eV": {"r²SCAN+rVV10": 0.8, "rev-vdW-DF2": 0.69, "RPBE+D4": 0.96}, "main_hops": [{"hop": 1, "between_forms": ["C", "B"], "atoms_that_move_A": [["In", 2.24]], "In_at_the_top": {"height_A": -1.29, "neighbours_A": {"Cu": [2.43, 2.45, 2.62]}, "next_atom_beyond_those_A": 3.0, "Voronoi_volume_A3": 20.4, "Bader_charge_e": 0.46}, "top_over_its_two_ends_eV": {"r²SCAN+rVV10": [0.51, 0.51]}, "top_over_the_lowest_form_eV": {"r²SCAN+rVV10": 0.52}}, {"hop": 2, "between_forms": ["one that isn't listed", "E"], "atoms_that_move_A": [["Cu", 2.5]], "Cu_at_the_top": {"height_A": -2.63, "neighbours_A": {"Cu": [2.32, 2.35, 2.37, 2.66, 2.67, 2.78, 2.8], "In": [2.52]}, "next_atom_beyond_those_A": 3.22, "Voronoi_volume_A3": 15.5, "Bader_charge_e": 0.01}, "top_over_the_lowest_form_eV": {"r²SCAN+rVV10": 0.79}}, {"hop": 3, "between_forms": ["B", "one that isn't listed"], "atoms_that_move_A": [["Cu", 2.5]], "Cu_at_the_top": {"height_A": -1.64, "neighbours_A": {"Cu": [2.31, 2.33, 2.37, 2.64, 2.67]}, "next_atom_beyond_those_A": 3.11, "Voronoi_volume_A3": 18.5, "Bader_charge_e": 0.06}, "top_over_the_lowest_form_eV": {"r²SCAN+rVV10": 0.79}}, {"hop": 4, "between_forms": ["one that isn't listed", "one that isn't listed"], "atoms_that_move_A": [["Cu", 2.5]], "Cu_at_the_top": {"height_A": -1.63, "neighbours_A": {"Cu": [2.3, 2.33, 2.37, 2.65, 2.68]}, "next_atom_beyond_those_A": 3.11, "Voronoi_volume_A3": 18.5, "Bader_charge_e": 0.06}, "top_over_the_lowest_form_eV": {"r²SCAN+rVV10": 0.8}}, {"hop": 5, "between_forms": ["E", "D"], "atoms_that_move_A": [["Cu", 2.51]], "Cu_at_the_top": {"height_A": -2.64, "neighbours_A": {"Cu": [2.32, 2.35, 2.36, 2.66, 2.67, 2.78, 2.8], "In": [2.52]}, "next_atom_beyond_those_A": 3.23, "Voronoi_volume_A3": 15.5, "Bader_charge_e": 0.0}, "top_over_its_two_ends_eV": {"r²SCAN+rVV10": [0.58, 0.79]}, "top_over_the_lowest_form_eV": {"r²SCAN+rVV10": 0.8}}], "lowest_route_along_[-101]": {"hops_in_a_repeat": 22, "repeat_A": {"[-101]": 7.55, "[1-21]": 4.36}, "highest_hop": 5, "migration_barrier_eV": {"r²SCAN+rVV10": 0.8, "rev-vdW-DF2": 0.72, "RPBE+D4": 0.91}}, "lowest_route_along_[1-21]": {"hops_in_a_repeat": 22, "repeat_A": {"[-101]": 7.55, "[1-21]": 4.36}, "highest_hop": 5, "migration_barrier_eV": {"r²SCAN+rVV10": 0.8, "rev-vdW-DF2": 0.72, "RPBE+D4": 0.91}}}, {"defect": "In as an interstitial, or on a site beside an interstitial Cu atom", "searched": {"PET-MAD": {"starts": 144, "forms": 85, "paths": 650}, "r²SCAN+rVV10": {"forms": 52, "paths": 6, "further_tops_looked_at": 21}}, "forms": [{"form": "A", "In": {"height_A": -1.24, "neighbours_A": {"Cu": [2.61, 2.61, 2.62, 2.62, 2.63, 2.63, 2.89, 2.9, 2.94, 3.13], "C": [3.12, 3.26]}, "next_atom_beyond_those_A": 3.4, "Voronoi_volume_A3": 16.8, "from_the_nearest_Cu_site_A": 0.39, "Bader_charge_e": 0.41}, "Cu_atom_farthest_off_a_site": {"height_A": -0.07, "neighbours_A": {"C": [2.08, 2.09], "Cu": [2.31, 2.32, 2.33]}, "next_atom_beyond_those_A": 2.62, "Voronoi_volume_A3": 13.9, "from_the_nearest_Cu_site_A": 2.1}, "In_to_that_A": 3.13, "host_atoms_well_off_their_sites": 1, "over_the_lowest_form_eV": {"r²SCAN+rVV10": 0.0}}, {"form": "B", "In": {"height_A": -0.23, "neighbours_A": {"Cu": [2.39, 2.4, 2.42], "C": [2.41, 2.53, 2.59, 2.84, 2.89]}, "next_atom_beyond_those_A": 3.01, "Voronoi_volume_A3": 16.4, "from_the_nearest_Cu_site_A": 1.99, "Bader_charge_e": 0.67}, "over_the_lowest_form_eV": {"r²SCAN+rVV10": 1.51}}, {"form": "C", "In": {"height_A": -0.23, "neighbours_A": {"C": [2.34, 2.55, 2.67, 2.75], "Cu": [2.37, 2.4, 2.42]}, "next_atom_beyond_those_A": 3.05, "Voronoi_volume_A3": 16.5, "from_the_nearest_Cu_site_A": 1.92, "Bader_charge_e": 0.66}, "over_the_lowest_form_eV": {"r²SCAN+rVV10": 1.57}}], "lowest_form_over_the_lowest_state_of_In_here_eV": {"r²SCAN+rVV10": 0.9, "rev-vdW-DF2": 0.81, "RPBE+D4": 1.16}, "main_hops": [{"hop": 1, "between_forms": ["one that isn't listed", "one that isn't listed"], "atoms_that_move_A": [["In", 1.59]], "In_at_the_top": {"height_A": -0.22, "neighbours_A": {"Cu": [2.37, 2.41, 2.43], "C": [2.4, 2.47, 2.65, 2.8, 2.96]}, "next_atom_beyond_those_A": 3.01, "Voronoi_volume_A3": 16.5, "Bader_charge_e": 0.67}, "top": "Its higher end, as no barrier was found between the two.", "top_over_the_lowest_form_eV": {"r²SCAN+rVV10": 1.56}}, {"hop": 2, "between_forms": ["one that isn't listed", "one that isn't listed"], "atoms_that_move_A": [["In", 1.3]], "In_at_the_top": {"height_A": -0.22, "neighbours_A": {"Cu": [2.37, 2.41, 2.43], "C": [2.4, 2.47, 2.65, 2.8, 2.96]}, "next_atom_beyond_those_A": 3.0, "Voronoi_volume_A3": 16.5, "Bader_charge_e": 0.67}, "top": "Its higher end, as no barrier was found between the two.", "top_over_the_lowest_form_eV": {"r²SCAN+rVV10": 1.56}}, {"hop": 3, "between_forms": ["one that isn't listed", "C"], "atoms_that_move_A": [["In", 1.59]], "In_at_the_top": {"height_A": -0.23, "neighbours_A": {"C": [2.34, 2.55, 2.67, 2.75], "Cu": [2.37, 2.4, 2.42]}, "next_atom_beyond_those_A": 3.05, "Voronoi_volume_A3": 16.5, "Bader_charge_e": 0.66}, "top": "Its higher end, as no barrier was found between the two.", "top_over_the_lowest_form_eV": {"r²SCAN+rVV10": 1.57}}, {"hop": 4, "between_forms": ["B", "C"], "atoms_that_move_A": [["In", 1.27]], "In_at_the_top": {"height_A": -0.23, "neighbours_A": {"C": [2.34, 2.55, 2.67, 2.75], "Cu": [2.37, 2.4, 2.42]}, "next_atom_beyond_those_A": 3.05, "Voronoi_volume_A3": 16.5, "Bader_charge_e": 0.66}, "top": "Its higher end, as no barrier was found between the two.", "top_over_its_two_ends_eV": {"r²SCAN+rVV10": [0.06, 0.0]}, "top_over_the_lowest_form_eV": {"r²SCAN+rVV10": 1.57}}], "lowest_route_along_[-101]": {"hops_in_a_repeat": 7, "repeat_A": {"[-101]": 7.55, "[1-21]": 4.36}, "highest_hop": 4, "migration_barrier_eV": {"r²SCAN+rVV10": 1.57, "rev-vdW-DF2": 1.4}}, "lowest_route_along_[1-21]": {"hops_in_a_repeat": 7, "repeat_A": {"[-101]": 7.55, "[1-21]": 4.36}, "highest_hop": 4, "migration_barrier_eV": {"r²SCAN+rVV10": 1.57, "rev-vdW-DF2": 1.4}}}], "result": {"in the perfect crystal": {"carried_in_r²SCAN+rVV10_by": "In in place of Cu, with one Cu vacancy", "activation_energy_eV": {"r²SCAN+rVV10": 1.81, "rev-vdW-DF2": 1.59, "RPBE+D4": 2.23}}, "along [-101]": {"carried_in_r²SCAN+rVV10_by": "In in place of Cu, with one Cu vacancy", "activation_energy_eV": {"r²SCAN+rVV10": 1.6, "rev-vdW-DF2": 1.4, "RPBE+D4": 1.87}}, "along [1-21]": {"carried_in_r²SCAN+rVV10_by": "In in place of Cu, with one Cu vacancy", "activation_energy_eV": {"r²SCAN+rVV10": 1.6, "rev-vdW-DF2": 1.4, "RPBE+D4": 1.87}}, "segregation_energy_eV_negative_if_bound": {"r²SCAN+rVV10": -0.96, "rev-vdW-DF2": -0.89, "RPBE+D4": -1.12}, "easiest_top_over_the_lowest_state_in_the_perfect_crystal_eV": {"r²SCAN+rVV10": 0.64, "rev-vdW-DF2": 0.52, "RPBE+D4": 0.75}, "easiest_direction_less_the_perfect_crystal_eV": {"r²SCAN+rVV10": -0.21, "rev-vdW-DF2": -0.19, "RPBE+D4": -0.36}, "agreement": "The methods agree on the sign. In r²SCAN+rVV10, rev-vdW-DF2 and RPBE+D4 the activation energy is lower along the interface. They span 0.17 eV, or 47% of the largest.", "with_the_segregation_energy_counted": {"about": "That difference plus the segregation energy is the change in the activation energy of the flux of In, while it's dilute and in equilibrium with the perfect crystal. A strongly bound one soon fills its sites, and then gains less.", "easiest_direction_less_the_perfect_crystal_eV": {"r²SCAN+rVV10": -1.17, "rev-vdW-DF2": -1.08, "RPBE+D4": -1.48}, "agreement": "The methods agree on the sign. In r²SCAN+rVV10, rev-vdW-DF2 and RPBE+D4 that flux has a lower activation energy along the interface. They span 0.40 eV, or 27% of the largest."}, "log10_rates": {"about": "The common logarithm of (kT/h) exp(−E/kT), per second, with that activation energy as E. The prefactor is assumed, and entropies and correlation are left out, so it may be off by a few powers of ten.", "at_100_C": {"easiest direction": {"r²SCAN+rVV10": -8.7, "rev-vdW-DF2": -6.0, "RPBE+D4": -12.4, "spread": 6.4}, "perfect crystal": {"r²SCAN+rVV10": -11.6, "rev-vdW-DF2": -8.6, "RPBE+D4": -17.2, "spread": 8.6}}, "at_400_C": {"easiest direction": {"r²SCAN+rVV10": 1.2, "rev-vdW-DF2": 2.7, "RPBE+D4": -0.9, "spread": 3.6}, "perfect crystal": {"r²SCAN+rVV10": -0.4, "rev-vdW-DF2": 1.2, "RPBE+D4": -3.5, "spread": 4.7}}}}, "structures": {"of": "In in place of Cu, with one Cu vacancy, at the interface, relaxed in r²SCAN+rVV10", "cell_A": [[7.5521, 4.3602, 0.0], [-7.5521, 4.3602, 0.0], [0.0, 0.0, 22.0995]], "interface_at_z_A": 11.05, "symbols": "C C C C C C C C C C C C C C C C C C C C C C C C C C Cu Cu Cu Cu Cu Cu Cu Cu Cu Cu Cu Cu C C C C C C C C C C C C C C C C C C C C C C C C C C Cu Cu Cu Cu Cu Cu Cu Cu Cu Cu Cu Cu Cu Cu Cu Cu Cu Cu Cu Cu Cu Cu Cu Cu Cu Cu Cu Cu Cu Cu Cu Cu Cu Cu Cu Cu Cu Cu Cu Cu Cu Cu Cu Cu Cu Cu Cu Cu Cu Cu Cu Cu Cu Cu Cu Cu Cu Cu Cu Cu Cu Cu Cu Cu Cu Cu Cu Cu Cu Cu In", "lowest_form_A": [[5.22, 5.0, 16.0], [4.83, 3.66, 16.0], [2.9, 5.67, 15.99], [2.51, 4.33, 15.99], [3.48, 3.32, 15.99], [3.09, 1.98, 15.99], [0.57, 6.34, 15.98], [0.19, 5.0, 15.98], [1.15, 3.99, 15.98], [0.77, 2.65, 15.99], [1.73, 1.64, 15.99], [1.35, 0.3, 15.99], [5.8, 2.65, 15.99], [5.41, 1.31, 15.99], [6.38, 0.3, 15.98], [6.0, -1.04, 15.99], [6.96, -2.05, 15.99], [6.58, -3.39, 16.0], [7.54, 4.33, 15.99], [7.16, 2.98, 15.99], [4.06, 0.97, 15.99], [3.67, -0.37, 15.99], [4.64, -1.38, 15.99], [4.25, 6.0, 16.0], [2.32, -0.7, 15.99], [1.93, 6.67, 15.99], [3.96, 5.72, 19.25], [2.7, -0.82, 19.25], [0.18, 7.9, 19.25], [6.48, -3.0, 19.25], [5.22, -0.82, 19.25], [1.45, 1.36, 19.25], [0.19, 3.54, 19.26], [6.48, 1.36, 19.26], [3.96, 1.36, 19.25], [2.7, 3.54, 19.25], [1.44, 5.73, 19.26], [5.22, 3.54, 19.25], [5.22, 5.0, 12.7], [3.87, 4.67, 12.72], [2.9, 5.68, 12.73], [1.55, 5.34, 12.76], [3.48, 3.33, 12.73], [2.13, 2.99, 12.76], [0.58, 6.34, 12.74], [6.77, 1.65, 12.74], [1.16, 4.0, 12.79], [7.36, -0.7, 12.79], [1.74, 1.65, 12.74], [0.38, 1.31, 12.73], [5.8, 2.66, 12.71], [4.45, 2.32, 12.72], [6.39, 0.31, 12.77], [5.03, -0.03, 12.74], [6.97, -2.04, 12.76], [5.61, -2.38, 12.72], [7.55, 4.33, 12.7], [6.19, 4.0, 12.69], [4.06, 0.98, 12.73], [2.71, 0.64, 12.72], [4.64, -1.37, 12.72], [3.29, -1.7, 12.72], [2.32, -0.7, 12.72], [0.96, 7.69, 12.71], [5.22, 5.0, 21.28], [3.96, -1.54, 21.28], [1.44, 7.18, 21.28], [0.18, 0.64, 21.28], [6.48, -1.54, 21.28], [2.7, 0.64, 21.28], [1.44, 2.82, 21.28], [0.18, 5.0, 21.28], [5.22, 0.64, 21.28], [3.96, 2.82, 21.28], [2.7, 5.0, 21.28], [6.48, 2.82, 21.28], [6.48, 4.27, 1.23], [5.22, -2.27, 1.23], [2.71, 6.45, 1.22], [1.45, -0.09, 1.23], [0.19, 2.09, 1.23], [3.96, -0.09, 1.23], [2.7, 2.09, 1.22], [1.44, 4.27, 1.22], [6.48, -0.09, 1.23], [5.22, 2.09, 1.22], [3.96, 4.27, 1.23], [0.19, 6.45, 1.23], [0.19, 7.9, 3.28], [6.48, -3.0, 3.28], [3.97, 5.72, 3.28], [2.71, -0.82, 3.27], [1.44, 1.36, 3.27], [5.22, -0.82, 3.28], [3.96, 1.36, 3.27], [2.7, 3.54, 3.27], [0.18, 3.54, 3.27], [6.48, 1.37, 3.27], [5.22, 3.55, 3.28], [1.45, 5.72, 3.27], [1.45, 7.17, 5.32], [0.18, 0.63, 5.32], [5.23, 5.0, 5.34], [3.97, -1.55, 5.33], [2.7, 0.63, 5.31], [6.48, -1.55, 5.33], [5.22, 0.64, 5.32], [3.96, 2.82, 5.32], [1.44, 2.81, 5.31], [0.18, 5.0, 5.32], [6.48, 2.82, 5.33], [2.71, 4.99, 5.31], [2.72, 6.44, 7.36], [1.44, -0.1, 7.36], [6.49, 4.29, 7.41], [5.25, -2.28, 7.42], [3.95, -0.08, 7.35], [0.18, 2.06, 7.37], [6.47, -0.09, 7.36], [5.22, 2.1, 7.37], [2.7, 2.1, 7.34], [1.45, 4.27, 7.34], [0.19, 6.45, 7.37], [3.98, 4.28, 7.37], [3.95, 5.72, 9.39], [2.69, -0.83, 9.4], [0.19, 7.9, 9.38], [5.12, -0.78, 9.39], [1.52, 1.3, 9.37], [6.46, 1.4, 9.41], [3.97, 1.38, 9.4], [2.74, 3.54, 9.4], [1.46, 5.74, 9.4], [5.23, 3.55, 9.38], [0.11, 3.43, 9.72]], "top_of_the_easiest_route_A": [[5.22, 5.0, 16.0], [4.83, 3.66, 16.0], [2.9, 5.67, 15.99], [2.51, 4.33, 15.99], [3.48, 3.32, 15.99], [3.09, 1.98, 15.99], [0.57, 6.34, 15.98], [0.19, 5.0, 15.98], [1.15, 3.99, 15.98], [0.77, 2.65, 15.99], [1.73, 1.64, 15.99], [1.35, 0.3, 15.99], [5.8, 2.65, 15.99], [5.41, 1.31, 15.99], [6.38, 0.3, 15.98], [6.0, -1.04, 15.99], [6.96, -2.05, 15.99], [6.58, -3.39, 16.0], [7.54, 4.33, 15.99], [7.16, 2.98, 15.99], [4.06, 0.97, 15.99], [3.67, -0.37, 15.99], [4.64, -1.38, 15.99], [4.25, 6.0, 16.0], [2.32, -0.7, 15.99], [1.93, 6.67, 15.99], [3.96, 5.72, 19.25], [2.7, -0.82, 19.25], [0.18, 7.9, 19.25], [6.48, -3.0, 19.25], [5.22, -0.82, 19.25], [1.45, 1.36, 19.25], [0.19, 3.54, 19.26], [6.48, 1.36, 19.26], [3.96, 1.36, 19.25], [2.7, 3.54, 19.25], [1.44, 5.73, 19.26], [5.22, 3.54, 19.25], [5.22, 5.0, 12.74], [3.86, 4.66, 12.75], [2.9, 5.67, 12.79], [1.54, 5.34, 12.76], [3.48, 3.32, 12.72], [2.12, 2.99, 12.71], [0.57, 6.34, 12.76], [6.77, 1.64, 12.74], [1.15, 3.99, 12.71], [7.35, -0.7, 12.71], [1.73, 1.65, 12.73], [0.38, 1.31, 12.72], [5.8, 2.65, 12.73], [4.44, 2.32, 12.73], [6.38, 0.3, 12.73], [5.03, -0.03, 12.76], [6.96, -2.04, 12.72], [5.61, -2.38, 12.75], [7.54, 4.33, 12.74], [6.19, 3.99, 12.73], [4.06, 0.98, 12.76], [2.7, 0.64, 12.77], [4.64, -1.37, 12.79], [3.28, -1.71, 12.82], [2.31, -0.7, 12.81], [0.96, 7.68, 12.78], [5.22, 5.0, 21.28], [3.96, -1.55, 21.28], [1.44, 7.18, 21.29], [0.19, 0.64, 21.28], [6.48, -1.54, 21.28], [2.7, 0.64, 21.28], [1.44, 2.82, 21.28], [0.18, 5.0, 21.28], [5.22, 0.64, 21.28], [3.96, 2.82, 21.28], [2.7, 5.0, 21.28], [6.48, 2.82, 21.28], [6.49, 4.27, 1.22], [5.22, -2.27, 1.22], [2.71, 6.45, 1.23], [1.44, -0.09, 1.23], [0.19, 2.1, 1.22], [3.96, -0.09, 1.22], [2.7, 2.09, 1.22], [1.45, 4.28, 1.22], [6.48, -0.09, 1.21], [5.22, 2.09, 1.22], [3.97, 4.27, 1.21], [0.19, 6.45, 1.23], [0.19, 7.9, 3.29], [6.49, -3.0, 3.26], [3.97, 5.72, 3.27], [2.7, -0.82, 3.29], [1.44, 1.37, 3.27], [5.21, -0.81, 3.25], [3.95, 1.36, 3.26], [2.71, 3.56, 3.25], [0.18, 3.56, 3.25], [6.47, 1.36, 3.27], [5.23, 3.54, 3.26], [1.44, 5.73, 3.28], [1.44, 7.2, 5.38], [0.2, 0.64, 5.33], [5.25, 4.99, 5.32], [3.95, -1.55, 5.32], [2.68, 0.64, 5.33], [6.46, -1.53, 5.27], [5.19, 0.64, 5.31], [3.97, 2.82, 5.28], [1.44, 2.83, 5.27], [0.18, 5.01, 5.32], [6.49, 2.81, 5.33], [2.71, 5.0, 5.31], [2.7, 6.43, 7.38], [6.58, 4.24, 7.38], [5.22, -2.29, 7.34], [3.87, -0.11, 7.35], [0.14, 2.16, 7.26], [6.44, -0.09, 7.33], [5.23, 2.07, 7.34], [2.73, 2.14, 7.28], [1.45, 4.26, 7.34], [0.21, 6.44, 7.39], [4.01, 4.25, 7.33], [4.03, 5.56, 9.39], [0.07, 7.68, 9.52], [6.55, -3.11, 9.34], [5.28, -0.94, 9.38], [1.4, 0.57, 8.41], [0.2, 3.42, 9.33], [6.44, 1.22, 9.4], [3.94, 1.3, 9.32], [2.71, 3.45, 9.34], [1.41, 5.56, 9.42], [5.22, 3.43, 9.38], [2.73, -0.97, 9.89]]}, "notes_on_the_results": {"doubts": ["For In as an interstitial, or on a site beside an interstitial Cu atom, at the interface: in RPBE+D4, the point that the search took for its top along [-101] lies under its lowest form or another point of that route, so no barrier is given, nor any value that this route might decide.", "For In as an interstitial, or on a site beside an interstitial Cu atom, at the interface: in RPBE+D4, the program warns that its dispersion energy at its highest point along [-101] may not compare with other structures'.", "For In as an interstitial, or on a site beside an interstitial Cu atom, at the interface: in RPBE+D4, the point that the search took for its top along [1-21] lies under its lowest form or another point of that route, so no barrier is given, nor any value that this route might decide.", "For In as an interstitial, or on a site beside an interstitial Cu atom, at the interface: in RPBE+D4, the program warns that its dispersion energy at its highest point along [1-21] may not compare with other structures'."]}, "run_times": ["r²SCAN+rVV10 stresses of the perfect crystal, for its lattice, in the DFT code (1 atoms): 5 s on 16 vCPUs (AMD EPYC).", "search for forms and paths on the learned potential PET-MAD, 23 runs (107 to 137 atoms): 2 to 2,889 s each on 8 vCPUs (AMD EPYC, Intel Xeon).", "search for forms and paths on the learned potential PET-MAD, 2 runs (135 to 137 atoms): 2,163 to 5,826 s each on 16 vCPUs (AMD EPYC, Intel Xeon).", "force constants on the learned potential PET-MAD, from which DFT's optimiser starts, 20 runs (135 to 137 atoms): 58 to 619 s each on 8 vCPUs (AMD EPYC, Intel Xeon).", "r²SCAN+rVV10 relaxations of forms, paths and saddles in the DFT code, 25 runs (135 to 137 atoms): 12 to 252 s each on one H100.", "r²SCAN+rVV10 single point, with a search for lower electronic states, in the DFT code, 22 runs (107 to 137 atoms): 33 to 48 s each on one H100.", "rev-vdW-DF2 stresses of the perfect crystal, for its lattice, in the DFT code (1 atoms): 6 s on 16 vCPUs (AMD EPYC).", "rev-vdW-DF2 single point, with a search for lower electronic states, in the DFT code, 7 runs (135 to 137 atoms): 22 to 34 s each on one H100.", "RPBE+D4 stresses of the perfect crystal, for its lattice, in the DFT code (1 atoms): 6 s on 16 vCPUs (AMD EPYC).", "RPBE+D4 single point, with a search for lower electronic states, in the DFT code, 7 runs (135 to 137 atoms): 20 to 27 s each on one H100.", "r²SCAN+rVV10 single point, with a search for lower electronic states, in the DFT code, 2 runs (108 to 136 atoms): 32 to 34 s each on one H200.", "rev-vdW-DF2 single point, with a search for lower electronic states, in the DFT code (136 atoms): 27 s on one H200.", "RPBE+D4 single point, with a search for lower electronic states, in the DFT code (136 atoms): 23 s on one H200.", "r²SCAN+rVV10 relaxations of forms, paths and saddles in the DFT code, 5 runs (107 to 108 atoms): 177 to 378 s each on 8 vCPUs (AMD EPYC 9755).", "rev-vdW-DF2 single point, with a search for lower electronic states, in the DFT code, 4 runs (107 to 108 atoms): 473 to 793 s each on 8 vCPUs (AMD EPYC, AMD EPYC 9755).", "RPBE+D4 single point, with a search for lower electronic states, in the DFT code, 4 runs (107 to 108 atoms): 356 to 740 s each on 8 vCPUs (AMD EPYC, AMD EPYC 9755)."]}